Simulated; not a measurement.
{"formula": "Sr8CoFe7O24", "space_group": "Pm-3m", "property": "electric field gradients and quadrupole couplings", "method": {"name": "r²SCAN+U (U = 2.3 eV on Co and 2.5 eV on Fe)", "program": "dft", "known_error": "In our tests on 74 crystals, none a known magnet or with a U, 83 quadrupole couplings lay typically 10% from the measured ones, but small ones can be far off, and in four salts with nearly degenerate d orbitals Fe's Mössbauer splittings were mostly 1.6 to 3 times too large."}, "notes": ["The gradients are for atoms at rest. Vzz is the tensor's principal value of largest size. A coupling is the size of eQVzz/h, for the isotope's tabulated quadrupole moment Q (Stone, IAEA, INDC(NDS)-0833, 2021). A site's number counts its element's sites in the structure's order.", "The remaining notes are on the crystal's structure and ground state.", "r²SCAN+U can choose the wrong magnetic order, or give one to a crystal that really has none."], "caution": "Some of these results are doubtful; see the notes after them.", "values": {"sites": {"Sr": {"Vzz_1e21_V_per_m2": -0.22, "asymmetry": 0.18, "isotope": "87Sr", "quadrupole_coupling_size_MHz": 1.66, "highest_NQR_line_MHz": 0.276}, "Co": {"Vzz_1e21_V_per_m2": -19.3, "asymmetry": 0.0, "isotope": "59Co", "quadrupole_coupling_size_MHz": 196, "highest_NQR_line_MHz": 42.1}, "Fe1": {"Vzz_1e21_V_per_m2": 0.02}, "Fe2": {"Vzz_1e21_V_per_m2": -0.04, "asymmetry": 0.45}, "Fe3": {"Vzz_1e21_V_per_m2": -0.38, "asymmetry": 0.27}, "O1": {"Vzz_1e21_V_per_m2": 12.9, "asymmetry": 0.12, "Vzz_axis": "along ⟨100⟩ (along its bonds to Co and Fe)", "isotope": "17O", "quadrupole_coupling_size_MHz": 7.99, "highest_NQR_line_MHz": 2.39}, "O2": {"Vzz_1e21_V_per_m2": 12.8, "asymmetry": 0.0, "Vzz_axis": "along ⟨100⟩ (towards a neighbouring Fe)", "isotope": "17O", "quadrupole_coupling_size_MHz": 7.92, "highest_NQR_line_MHz": 2.38}, "O3": {"Vzz_1e21_V_per_m2": 13.0, "asymmetry": 0.0, "Vzz_axis": "along ⟨100⟩ (towards a neighbouring Fe)", "isotope": "17O", "quadrupole_coupling_size_MHz": 8.03, "highest_NQR_line_MHz": 2.41}}}, "structure": {"cell": {"a": 7.693}, "sites": [["Sr", "8g", 0.2493, 0.2493, 0.2493], ["Co", "1a", 0, 0, 0], ["Fe", "1b", 0.5, 0.5, 0.5], ["Fe", "3c", 0, 0.5, 0.5], ["Fe", "3d", 0.5, 0, 0], ["O", "6e", 0.2518, 0, 0], ["O", "6f", 0.2498, 0.5, 0.5], ["O", "12h", 0.2498, 0.5, 0]], "relaxed_in": "r²SCAN+U (U = 2.3 eV on Co and 2.5 eV on Fe)", "starting_structure": "a calculated one from the Materials Project"}, "ground_state": {"method": "r²SCAN+U", "program": "dft", "energy_above_hull_meV_per_atom": 11, "magnetic_order": "ferromagnetic"}, "notes_on_the_results": {"notes": ["By Löwdin's projections, O1's p orbital along the axis of Vzz holds 1.48 electrons, and the two across it 1.75 each on average; O2's p orbital along the axis of Vzz holds 1.48 electrons, and the two across it 1.76 each on average; O3's p orbital along the axis of Vzz holds 1.48 electrons, and the two across it 1.76 each on average. These counts move charge from anions to cations, so they compare only between sites with like neighbours, and to about 0.03 electron. In our tests such counts followed large changes of a gradient, but not always those of about 10%.", "At Sr, Co, Fe1, Fe2 and Fe3, a coarser mesh of k-points may change the gradient by up to a quarter, or by 0.04 × 10²¹ V/m² where it is small.", "At Fe1 the asymmetry comes out as 0.00. Only Vzz is given as a value, and it shows only that the gradient is near zero, since in a metal so small a one may be mostly the k-mesh's noise.", "The gradients are those of the magnetic state, whose order, uneven filling of the orbitals or slight distortion can give a site a gradient or an asymmetry that the structure's symmetry forbids. Where it makes a site's atoms differ, the largest is given. Vzz runs from −0.22 to −0.12 at Sr. An NQR line leaves out the hyperfine field of that order, which would split it.", "The remaining notes are on the crystal's structure and ground state.", "The Co and Fe ions lie on a symmetry axis and, by a rough count from the net moment, may have their d level partly filled, and no run started from a Jahn–Teller distortion that alternates from ion to ion. So r²SCAN+U could have missed a gap that needs such a distortion, or an order of the orbitals or charges.", "The electrons with a U may settle in several states, and this is the lowest that a search found in this cell.", "The crystal comes out as a metal with its U, which suits insulators: a U favours moments, and an order of charges or orbitals that would open a gap can be missed."]}, "run_times": {"this_property": ["r²SCAN+U single point with electric field gradients, 2 runs (40 atoms, spin-polarised): 2.1 min (128 k-points) and 2.4 min (256 k-points) on 16 vCPUs (Intel Xeon).", "r²SCAN+U single point (40 atoms, 256 k-points, spin-polarised): 2.5 min on 16 vCPUs (Intel Xeon).", "Together these used 1.9 vCPU-hours."]}}